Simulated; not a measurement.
{"formula": "TiCrAlC", "space_group": "P6_3mc", "property": "orbital make-up of the electronic states", "method": {"name": "r²SCAN, with Löwdin's projections of the states", "program": "our DFT code", "known_error": "In our tests on 61 crystals, our DFT code and VASP agreed within 0.05 eV on a centre and 1 point on a share nine times in ten, but another choice of orbitals often changes a share by 10 to 60% of itself, and typically moves a centre by 0.1 eV, or by 0.3 for an early metal's d and 0.7 for a metal's p."}, "notes": ["Our DFT code projects the states on free atoms' orbitals, made orthogonal by Löwdin's method, and our own script averages over energy, so counts and shares are approximate.", "A shell's centre is the mean energy of the middle 80% of its filled states, over all its element's atoms, and its marks are the means around their 10% and 90% points. Its count includes its share of the bonds, so a formally empty shell has one too.", "Energies are from the Fermi level, and states are counted down to −17 eV. A shell may have gaps between its marks, so its centre is a mean and needn't be a level. Weight in a distant band can pull a mark far out, and the centre too.", "Densities of states are of both spins, and are converged to about 5%, except beside narrow peaks and in dips. Those at the Fermi level are averaged over about 0.1 eV, so beside a steep edge they take in its tail.", "The rest of the states lies in shells that aren't named, such as most elements' outer s, or in no orbital, as between the atoms. Most metals' empty p shells aren't projected on, so their neighbours' counts and shares take in part of that weight.", "The remaining notes are on the crystal's structure and ground state.", "r²SCAN puts the magnetic metals Cr, Fe and Co too low in energy beside many of their compounds, so one that has been made can seem unstable, most of all where that element is among its competing phases.", "r²SCAN can give a metal moments that are too large, or that the real one lacks, and can choose the wrong order."], "caution": "The crystal's structure or ground state is in some doubt; see the notes after the results.", "values": {"filled_shells": {"Ti 3d": {"electrons_per_atom": 2.9, "centre_eV": -2.57, "lower_mark_eV": -6.8, "upper_mark_eV": -0.5}, "Cr 3d": {"electrons_per_atom": 5.1, "centre_eV": -2.52, "lower_mark_eV": -5.9, "upper_mark_eV": -0.5}, "Al 3p": {"electrons_per_atom": 2.3, "centre_eV": -3.19, "lower_mark_eV": -7.1, "upper_mark_eV": -1.1}, "C 2p": {"electrons_per_atom": 3.3, "centre_eV": -4.29, "lower_mark_eV": -5.9, "upper_mark_eV": -2.6}}, "states_at_the_fermi_level_per_eV_per_atom": 0.42, "mean_states_per_eV_per_atom_in_ranges_from_the_fermi_level": {"−1.5 to 0 eV": 0.54, "−0.3 to 0 eV": 0.41, "0 to 0.3 eV": 0.45, "0 to 1.5 eV": 0.67}, "shares_at_the_fermi_level_percent": {"Cr 3d": 48, "Ti 3d": 37, "Al 3p": 7, "C 2p": 4, "the rest": 5}, "states_at_the_fermi_level_per_eV_per_atom_of_its_element": {"Ti 3d": 0.61, "Cr 3d": 0.79, "Al 3p": 0.12, "C 2p": 0.063}}, "structure": {"cell": {"a": 2.954, "c": 13.215}, "sites": [["Ti", "2b", "1/3", "2/3", 0], ["Cr", "2b", "1/3", "2/3", 0.331], ["Al", "2b", "1/3", "2/3", 0.6731], ["C", "2a", 0, 0, 0.409]], "relaxed_in": "r²SCAN", "starting_structure": "a calculated one from the Open Quantum Materials Database"}, "ground_state": {"method": "r²SCAN", "program": "our DFT code", "energy_above_hull_meV_per_atom": 159, "magnetic_order": "antiferromagnetic"}, "notes_on_the_results": {"notes": ["Within 1.5 eV of the Fermi level the density of states, per eV and atom and averaged over about 0.1 eV, is highest (1.05) at the lower end of that range. Within 1.5 eV of the Fermi level it is lowest (0.40) at −0.15 eV.", "The remaining notes are on the crystal's structure and ground state.", "A non-collinear magnetic order, of which none was calculated, is likely to be lower.", "In its magnetic order, a distortion strains the crystal by up to 0.3%, which is averaged out in the structure that is given."]}, "run_times": {"this_property": ["Our DFT code, r²SCAN single point with density of states (32 atoms, 126 k-points, 715-point k-mesh for the density of states, spin-polarised): 4.5 min on 16 vCPUs (AMD EPYC)."]}}